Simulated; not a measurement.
{"formula": "K2CdZr(C2O4)4·8H2O", "space_group": "I-4", "property": "band gap", "method": {"name": "HSE06, without phonons or spin–orbit coupling, but for the values that name the coupling", "program": "dft", "known_error": "In our tests on crystals other than halides to which it gave 4 to 6 eV, HSE06 missed 14 measured band gaps by 0.4 eV on average, nearly always too narrow, and 28 edges of absorption by as much, either way."}, "notes": ["Coordinates of k are in the reciprocal axes of the conventional cell."], "values": {"band_gap_eV": 4.73, "gap_type": "direct", "valence_top_at": "zone-boundary point k = (0.5, 0.5, 0)", "conduction_bottom_at": "zone-boundary point k = (0.5, 0.5, 0)", "least_direct_gap_eV": 4.73, "band_gap_with_spin_orbit_eV": 4.73}, "structure": {"cell": {"a": 11.188, "c": 8.689}, "sites": [["K", "2a", 0, 0, 0], ["K", "2c", 0, 0.5, 0.25], ["Cd", "2b", 0, 0, 0.5], ["Zr", "2d", 0, 0.5, 0.75], ["H", "8g", 0.0894, 0.2428, 0.261], ["H", "8g", 0.0921, 0.7401, 0.9906], ["H", "8g", 0.1698, 0.7487, 0.1388], ["H", "8g", 0.1679, 0.2511, 0.1126], ["C", "8g", -0.0002, 0.2759, 0.5464], ["C", "8g", 0.0077, 0.771, 0.7117], ["O", "8g", 0, 0.2039, 0.4379], ["O", "8g", 0.0057, 0.3886, 0.5366], ["O", "8g", 0.005, 0.6883, 0.8142], ["O", "8g", 0.0164, 0.8787, 0.7349], ["O", "8g", 0.1456, 0.2939, 0.2067], ["O", "8g", 0.1491, 0.7911, 0.0436]], "relaxed_in": "r²SCAN+rVV10", "starting_structure": "a calculated one from the Materials Project"}, "ground_state": {"method": "r²SCAN+rVV10", "program": "dft", "energy_above_hull_meV_per_atom": 36, "band_gap_eV": 3.43, "magnetic_order": "none"}, "notes_on_the_results": {"notes": ["Spin–orbit coupling doesn't change the gap in r²SCAN on this structure, and so is taken not to change HSE06's."]}, "run_times": {"this_property": ["HSE06 single point with band energies (52 atoms, 3×3×3 k-mesh, bands at 4 k-points): 53 s on 16 vCPUs (AMD EPYC).", "r²SCAN single point (52 atoms, 3×3×3 k-mesh): 25 s on 4 vCPUs (AMD EPYC).", "r²SCAN single point (52 atoms, 96 k-points): 20 s on 16 vCPUs (AMD EPYC).", "r²SCAN single point with band energies, 2 runs (52 atoms, 3×3×3 k-mesh): 10 s (bands at 5 k-points) and 20 s (bands at 27 k-points) on 16 vCPUs (AMD EPYC).", "r²SCAN+SOC single point with band energies (52 atoms, 3×3×3 k-mesh, with a search for the band edges over many further k-points): 87 s on 16 vCPUs (AMD EPYC).", "Together these used 52 vCPU-minutes.", "Of these, the runs added for a study of the band edges with spin–orbit coupling (methods run: r²SCAN, r²SCAN+SOC) used 38 vCPU-minutes.", "A calculation may also rest on runs that weren't added for it."]}}